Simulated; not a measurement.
{"material": "amorphous SiO₂/largely crystalline HfO₂ with an oxide layer of 50% Al and 50% Ca, at 3.6×10¹⁴ cations/cm²", "family": "thinner and thicker dipole layers between amorphous silica and largely crystalline hafnia", "design": {"dopant": "Al", "codopant": "Ca", "share": 50, "cations": 4}, "added_cations_1e14_per_cm2": {"Al": 1.81, "Ca": 1.81}, "method": "Learned potentials made this structure. NEP89 quenched the two films, and PET-MAD relaxed them, and then, with every mass set to 25 u, melted the middle of the stack at 5000 K, held it at 3200 K for 4.5 ps, cooled it to 1400 K in 9 ps and then to 100 K, and relaxed it. r²SCAN at 500 eV (PAW, Γ point, dipole correction) then relaxed it for up to 12 steps, towards 0.12 eV/Å. Atoms tagged 0 stayed where the potentials put them, and those tagged 2 moved as one body. The undoped stacks' and crystalline oxides' values were calculated beforehand in the DFT code, with the same PAW files. A threshold shift is the vacuum step of a blank, which is the same stack with a layer of HfO₂, less this stack's. The blank's layer has as many cations as this one. What HSE06 adds to the blank is taken from a blank with eight. No cell was tested for whether bonds still join the silica to the hafnia.", "check_against_measurements": "At this dose the method failed its check. With La, Al and Y, mean shifts from the blank were 0.165 V off, where predicting no shift gives 0.166, though the three came out in the measured order. From the stack with no layer, which wasn't the check's zero, they were 0.05 V off. The measured values were interpolated or scaled from other doses, and the other elements and quantities are unchecked at this one. Measured with Al alone, in other stacks: +40 mV for each 10¹⁴/cm² (Suarez-Segovia et al., IEEE Electron Device Letters), and +0.12 V for 0.56 nm of its oxide (Zheng et al., IEEE Transactions on Electron Devices, 2022). No measured shift was compared for Ca.", "limits": "There is no silicon channel, gate metal or fixed charge, and the layer was put at the interface by hand. The potentials have no explicit long-range electrostatics. PET-MAD's energies favour large dipoles more than r²SCAN's do, so it probably exaggerates differences between layers. The slab's free faces can set its gap. The melt's height is fixed by an assumed volume for each oxide, which the added thickness mostly repeats.", "note": "This is one small glass. Its step scatters from glass to glass by 0.6 to 1.2 V, depending on the layer, so only the mean of many is a prediction. A state's shares are as the DFT code divides it among the atoms, and another division would give other shares.", "zero_of_the_shifts": "The blank only adds HfO₂ to HfO₂, which should shift nothing, yet its vacuum step lies 0.21 ± 0.05 V from that of the stack with no layer, for an unknown cause. So the zero of these shifts is unsure by about that much, and those from the blank were mostly more negative than the measured ones.", "threshold_shift_of_all_cells_V": {"mean": -0.305, "standard_error": 0.076, "cells": 128, "mean_from_the_stack_with_no_layer": -0.091}, "r2SCAN": {"vacuum_step_hafnia_less_silica_eV": -0.266, "slab_gap_eV": 4.128, "highest_filled_state_shares": {"Si": 0.0, "O": 0.95, "Hf": 0.05, "Al": 0.0, "Ca": 0.0}, "lowest_empty_state_shares": {"Si": 0.09, "O": 0.54, "Hf": 0.3, "Al": 0.01, "Ca": 0.07}, "threshold_shift_V": -0.896, "largest_force_left_eV_per_angstrom": 0.233, "dopants": {"Al": {"effective_coordination_number": 3.92, "oxygen_bond_angstrom": 1.763, "share_of_its_oxygens_on_Si": 0.38, "share_of_its_oxygens_on_Hf": 0.62}, "Ca": {"effective_coordination_number": 4.32, "oxygen_bond_angstrom": 2.377, "share_of_its_oxygens_on_Si": 0.22, "share_of_its_oxygens_on_Hf": 0.89}}, "Si_O_Si_bridges": 43, "oxygens_on_one_Si": 10, "O_O_bonds": 0}, "structure_from_the_learned_potentials": {"cell_angstrom": [10.5, 10.5, 28.0], "elements": "Si Si O O Si O O Si O Si Si Si O O O O Si Si O O O O Si O O O O O Si O Si O O O O O Si O Si O Si O O O O O O O O O Si O Si Si Si Si O Si O O O O O Si Si O O O O O O Si O Hf O Hf O O O O O O O O O Hf O Hf Hf O O O O O O Hf Hf O Hf Hf O O O O O O Hf Hf O Hf Hf Hf O O Hf O Hf O O Hf O Hf O O Hf Hf O Hf O O O O O O Hf O O O O Hf O Hf O O Al Al Ca O Ca O O O O", "tags": "011000010001101000101101010110100101011010111000000101110001111011010101222121111121211212211212111121122221112122212222222212112221112211221111111111111", "positions_angstrom": [[4.136, 7.156, 6.488], [7.67, 0.03, 12.205], [7.482, 4.214, 11.261], [8.192, 3.64, 8.806], [0.783, 10.255, 6.14], [3.46, 0.611, 9.172], [5.888, 6.121, 8.707], [4.118, 6.306, 11.675], [10.328, 5.417, 8.085], [1.398, 2.364, 6.634], [1.23, 7.497, 6.059], [4.088, 9.047, 15.466], [8.563, 1.201, 12.833], [1.045, 3.868, 6.21], [2.493, 2.842, 10.097], [9.166, 0.664, 9.005], [3.33, 0.616, 7.565], [4.938, 7.411, 9.104], [3.125, 6.891, 12.748], [4.761, 0.127, 7.026], [4.686, 2.47, 13.409], [5.563, 5.739, 12.122], [5.347, 4.935, 7.685], [3.405, 0.912, 11.743], [4.253, 4.158, 8.594], [5.453, 5.568, 14.655], [7.31, 9.97, 7.241], [1.156, 6.517, 10.209], [8.8, 8.0, 10.838], [4.71, 5.647, 6.369], [8.746, 3.926, 10.292], [0.608, 2.029, 8.015], [0.932, 1.259, 5.505], [1.028, 0.799, 10.386], [3.703, 7.352, 8.047], [3.46, 5.01, 10.959], [5.804, 9.42, 7.309], [4.981, 2.744, 10.778], [7.153, 5.692, 11.962], [8.168, 1.87, 6.86], [10.409, 1.589, 9.418], [9.794, 10.191, 6.736], [0.394, 10.0, 14.248], [6.142, 0.609, 11.938], [9.945, 7.478, 11.97], [0.265, 6.257, 5.616], [1.03, 7.616, 7.689], [5.348, 8.243, 6.241], [2.071, 10.156, 7.158], [5.714, 8.797, 8.813], [7.937, 3.423, 7.233], [9.822, 2.671, 10.505], [8.584, 0.428, 7.483], [2.628, 1.252, 10.366], [3.864, 3.735, 10.101], [0.221, 6.04, 11.492], [6.418, 3.913, 7.056], [10.377, 4.962, 6.523], [2.784, 7.264, 5.631], [4.402, 7.472, 10.592], [9.619, 5.235, 10.592], [7.536, 7.01, 11.06], [7.714, 9.329, 13.338], [0.256, 6.779, 8.854], [4.886, 1.677, 12.03], [4.931, 8.84, 16.876], [2.973, 2.084, 6.935], [9.5, 7.736, 9.378], [0.846, 8.879, 5.289], [8.372, 9.58, 11.022], [8.918, 4.305, 6.278], [6.901, 9.413, 14.744], [3.515, 0.301, 22.647], [10.135, 7.298, 21.184], [6.001, 2.049, 20.883], [6.046, 6.797, 15.988], [5.998, 5.548, 20.891], [2.266, 6.739, 18.137], [1.266, 2.335, 14.432], [0.366, 4.866, 16.469], [3.147, 10.332, 15.354], [10.043, 0.205, 19.008], [0.75, 9.047, 20.891], [7.922, 5.754, 13.371], [0.747, 5.549, 20.897], [9.928, 8.321, 14.667], [5.36, 8.99, 14.417], [2.222, 2.05, 22.275], [1.399, 0.792, 15.682], [8.763, 3.798, 22.652], [8.724, 2.054, 20.688], [4.732, 7.373, 19.138], [3.408, 7.604, 15.387], [3.477, 2.056, 20.691], [5.252, 5.562, 17.28], [10.134, 3.799, 21.18], [3.439, 2.339, 18.394], [4.087, 2.728, 16.561], [4.589, 3.738, 14.941], [10.003, 2.0, 18.145], [6.0, 9.048, 20.888], [8.166, 2.523, 17.41], [6.677, 3.34, 15.128], [3.475, 9.047, 20.695], [3.513, 3.798, 22.65], [8.721, 5.548, 20.695], [2.221, 5.547, 22.28], [0.231, 8.92, 18.349], [10.132, 8.712, 16.535], [3.793, 9.09, 18.56], [2.22, 9.047, 22.279], [8.162, 1.976, 15.482], [8.763, 0.301, 22.642], [8.762, 7.298, 22.654], [7.47, 9.047, 22.276], [10.24, 7.118, 19.018], [10.138, 0.299, 21.175], [6.322, 3.797, 22.701], [3.472, 5.548, 20.694], [7.472, 2.05, 22.272], [3.512, 7.298, 22.648], [4.888, 0.299, 21.177], [6.324, 0.3, 22.701], [1.072, 3.797, 22.707], [3.813, 5.594, 18.63], [7.47, 5.547, 22.278], [0.758, 6.891, 14.552], [0.682, 4.32, 14.605], [1.075, 0.3, 22.702], [1.072, 7.301, 22.711], [6.322, 7.299, 22.704], [9.94, 1.196, 16.214], [4.361, 0.455, 18.922], [2.018, 9.517, 17.858], [4.884, 3.798, 21.176], [8.724, 9.045, 20.693], [10.123, 3.812, 19.023], [2.339, 4.13, 18.566], [0.75, 2.05, 20.888], [4.884, 7.296, 21.178], [2.733, 4.825, 14.715], [0.733, 5.403, 18.291], [7.67, 5.66, 16.285], [1.556, 1.75, 17.533], [7.758, 4.739, 14.779], [2.528, 6.58, 14.326], [0.207, 1.237, 12.659], [4.861, 3.732, 19.07], [7.07, 4.374, 18.184], [9.202, 3.635, 14.642], [7.651, 8.186, 15.492], [7.04, 0.352, 15.403], [0.67, 5.058, 12.669]]}, "structure_after_r2SCAN": {"cell_angstrom": [10.5, 10.5, 28.0], "elements": "Si Si O O Si O O Si O Si Si Si O O O O Si Si O O O O Si O O O O O Si O Si O O O O O Si O Si O Si O O O O O O O O O Si O Si Si Si Si O Si O O O O O Si Si O O O O O O Si O Hf O Hf O O O O O O O O O Hf O Hf Hf O O O O O O Hf Hf O Hf Hf O O O O O O Hf Hf O Hf Hf Hf O O Hf O Hf O O Hf O Hf O O Hf Hf O Hf O O O O O O Hf O O O O Hf O Hf O O Al Al Ca O Ca O O O O", "tags": "011000010001101000101101010110100101011010111000000101110001111011010101222121111121211212211212111121122221112122212222222212112221112211221111111111111", "positions_angstrom": [[4.136, 7.156, 6.488], [7.626, -0.117, 12.27], [7.462, 4.234, 11.27], [8.192, 3.64, 8.806], [0.783, 10.255, 6.14], [3.46, 0.611, 9.172], [5.888, 6.121, 8.707], [4.167, 6.282, 11.735], [10.328, 5.417, 8.085], [1.398, 2.364, 6.634], [1.23, 7.497, 6.059], [3.96, 8.716, 15.514], [8.525, 0.929, 13.106], [1.045, 3.868, 6.21], [2.511, 2.84, 10.113], [9.166, 0.664, 9.005], [3.33, 0.616, 7.565], [4.938, 7.411, 9.104], [3.078, 6.768, 12.764], [4.761, 0.127, 7.026], [4.764, 2.339, 13.356], [5.611, 5.814, 12.309], [5.347, 4.935, 7.685], [3.445, 0.846, 11.705], [4.253, 4.158, 8.594], [5.308, 5.47, 15.014], [7.31, 9.97, 7.241], [1.192, 6.439, 10.166], [8.914, 7.93, 10.934], [4.71, 5.647, 6.369], [8.726, 3.907, 10.304], [0.608, 2.029, 8.015], [0.932, 1.259, 5.505], [1.031, 0.788, 10.371], [3.703, 7.352, 8.047], [3.611, 4.961, 10.994], [5.804, 9.42, 7.309], [5.018, 2.672, 10.71], [7.188, 5.689, 12.044], [8.168, 1.87, 6.86], [10.404, 1.595, 9.426], [9.794, 10.191, 6.736], [0.35, 9.486, 14.276], [6.223, 0.588, 11.787], [10.053, 7.322, 12.013], [0.265, 6.257, 5.616], [1.03, 7.616, 7.689], [5.348, 8.243, 6.241], [2.071, 10.156, 7.158], [5.714, 8.797, 8.813], [7.937, 3.423, 7.233], [9.769, 2.631, 10.521], [8.584, 0.428, 7.483], [2.63, 1.248, 10.373], [3.905, 3.697, 10.098], [0.313, 5.884, 11.461], [6.418, 3.913, 7.056], [10.377, 4.962, 6.523], [2.784, 7.264, 5.631], [4.443, 7.427, 10.614], [9.627, 5.196, 10.568], [7.604, 7.003, 11.145], [7.334, 9.087, 13.185], [0.256, 6.779, 8.854], [4.933, 1.6, 11.957], [4.861, 8.216, 16.83], [2.973, 2.084, 6.935], [9.54, 7.733, 9.433], [0.846, 8.879, 5.289], [8.629, 9.547, 11.194], [8.918, 4.305, 6.278], [6.708, 9.167, 14.678], [3.507, -0.236, 22.625], [10.127, 6.762, 21.161], [5.993, 1.512, 20.861], [6.277, 6.464, 16.293], [5.991, 5.012, 20.868], [2.49, 5.96, 17.803], [1.266, 1.881, 14.278], [0.552, 4.122, 16.438], [3.192, 10.117, 15.729], [9.975, -0.227, 18.979], [0.742, 8.51, 20.869], [7.999, 5.66, 13.437], [0.74, 5.013, 20.875], [9.835, 7.817, 14.741], [5.149, 8.814, 14.413], [2.214, 1.513, 22.253], [1.339, 0.402, 15.608], [8.756, 3.261, 22.63], [8.717, 1.518, 20.666], [4.652, 6.858, 19.145], [2.903, 7.58, 15.299], [3.47, 1.519, 20.669], [5.801, 5.193, 17.686], [10.127, 3.262, 21.158], [3.47, 1.827, 18.343], [4.062, 2.608, 16.557], [4.64, 3.55, 14.943], [9.989, 1.54, 18.052], [5.992, 8.511, 20.866], [8.198, 2.205, 17.307], [6.755, 3.202, 15.005], [3.468, 8.51, 20.673], [3.505, 3.262, 22.628], [8.714, 5.011, 20.673], [2.213, 5.011, 22.258], [0.066, 8.425, 18.418], [10.022, 8.232, 16.584], [3.744, 8.56, 18.558], [2.213, 8.51, 22.256], [8.135, 1.688, 15.36], [8.756, -0.235, 22.62], [8.754, 6.762, 22.631], [7.462, 8.51, 22.254], [10.36, 6.534, 18.982], [10.13, -0.238, 21.153], [6.315, 3.261, 22.679], [3.464, 5.011, 20.671], [7.464, 1.513, 22.25], [3.504, 6.761, 22.626], [4.88, -0.237, 21.155], [6.317, -0.236, 22.679], [1.064, 3.26, 22.685], [4.002, 4.986, 18.611], [7.462, 5.011, 22.256], [0.604, 6.32, 14.612], [0.768, 3.914, 14.492], [1.067, -0.237, 22.679], [1.064, 6.764, 22.689], [6.314, 6.762, 22.682], [9.886, 0.813, 16.102], [4.343, -0.081, 18.876], [1.898, 8.828, 18.056], [4.876, 3.262, 21.154], [8.716, 8.508, 20.671], [10.067, 3.345, 18.977], [2.376, 3.524, 18.725], [0.742, 1.514, 20.866], [4.877, 6.76, 21.155], [2.779, 4.553, 14.579], [0.907, 4.821, 18.218], [8.011, 5.453, 16.234], [1.535, 1.243, 17.483], [7.967, 4.504, 14.765], [2.418, 6.306, 14.299], [0.144, 0.593, 12.632], [4.89, 3.133, 19.068], [7.636, 4.1, 18.478], [9.284, 3.343, 14.511], [7.564, 7.985, 15.4], [6.936, 0.106, 15.342], [0.796, 4.83, 12.544]]}, "run_times": ["melt and quench of 2 cells with the learned potential PET-MAD, 64 runs (153 atoms): 3,004 to 7,152 s each on 4 vCPUs (AMD EPYC).", "r²SCAN relaxation, 128 runs (153 atoms): 80 to 699 s each on 16 vCPUs (AMD EPYC, Intel Xeon).", "HSE06 single point, 4 runs (153 atoms): 375 to 753 s each on 16 vCPUs (AMD EPYC, Intel Xeon)."]}